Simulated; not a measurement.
{"formula": "CoInTeO6", "space_group": "P312", "property": "quasiparticle band gap", "method": {"name": "G₀W₀ from r²SCAN with the DFT code's correction for the incomplete basis, without phonons or spin–orbit coupling, but for the values that name the coupling", "program": "The DFT code, with the basis correction from", "known_error": "In our tests on 9 compounds of Fe, Co or Ni, G₀W₀ from r²SCAN with the basis correction and the self-energy's diagonal alone missed 9 measured band gaps by 0.3 eV on average (by 35% in the median) and by 0.4 at worst, and was too wide in 8 and too narrow in 1. Spin–orbit coupling was included in 7 of those tests."}, "notes": ["If the gap lies between d levels of Co, it is among the least sure in GW, and can change by over 0.5 eV with the functional that GW starts from.", "For the gap with spin–orbit coupling, each band edge is moved as the coupling moves it in r²SCAN.", "Excitons absorb light below this gap: by some tens of meV in a covalent semiconductor, by up to several tenths of an eV in an oxide, and by 1 to 4 eV where molecular ions or separate groups, such as NO₂⁻ or VO₄³⁻, hold them.", "Coordinates of k are in the reciprocal axes of the conventional cell."], "values": {"band_gap_eV": 2.9, "gap_type": "indirect", "valence_top_at": "near k = (0.67, −0.33, 0.37)", "conduction_bottom_at": "Γ", "least_direct_gap_eV": 3.18, "least_direct_gap_at": "Γ", "numerical_error_eV": 0.25, "quasiparticle_weight_at_valence_top": 0.7, "quasiparticle_weight_at_conduction_bottom": 0.81, "gap_between_the_same_states_in_r²SCAN_eV": 1.64, "gap_between_the_same_states_with_bare_exchange_eV": 13.1, "band_gap_with_spin_orbit_eV": 2.9, "least_direct_gap_with_spin_orbit_eV": 3.17}, "structure": {"cell": {"a": 4.982, "c": 4.623}, "sites": [["Co", "1a", 0, 0, 0], ["In", "1d", "1/3", "2/3", 0.5], ["Te", "1e", "2/3", "1/3", 0], ["O", "6l", 0.3301, 0.0239, 0.7729]], "relaxed_in": "r²SCAN+U (U = 2.3 eV on Co)", "starting_structure": "a guess, made by putting other elements into another crystal's structure, and relaxing or resizing it with learned potentials"}, "ground_state": {"method": "r²SCAN+U", "program": "dft", "energy_above_hull_meV_per_atom": 0, "band_gap_eV": 2.28, "band_gap_with_spin_orbit_eV": 2.28, "magnetic_order": "none"}, "notes_on_the_results": {"notes": ["G₀W₀ starts from r²SCAN without the U, whose gap on this structure is 1.64 eV.", "On 64 k-points, with the screening and the empty bands cut off at 100 eV, G₀W₀'s gap is an unconverged 2.42 eV between the final edge states. Extrapolating the mesh, from 24 and 64 points, changes that by 0.00 eV. The DFT code's own correction for the incomplete basis, taken from two further runs on that finer mesh, one without it and one with it and with the program's own choice of bands and screening cutoff, changes it by +0.48 eV. An edge lies between the mesh's points, where the correction is interpolated. The numerical error is about ±0.25 eV, mostly from the basis. The basis's share of that error isn't measured for this crystal, but is taken as 40% of the correction, and at least 0.25 eV.", "The compact d levels of Co converge very slowly with the basis in GW, so where they form a band edge, the gap rests on the DFT code's correction for that basis, and may be off by a few tenths of an eV. Its accuracy isn't established for Co, where the error may be larger.", "Spin–orbit coupling changes r²SCAN's gap by under 0.02 eV.", "As is usual, this G₀W₀ takes only the self-energy's diagonal, and linearises the quasiparticle equation. The weights Z are from the runs without the basis correction.", "The DFT code gives the quasiparticle levels and their correction for the basis, and our own scripts extrapolate them in k-points and interpolate them onto a denser mesh of k-points."]}, "run_times": {"this_property": ["G₀W₀@r²SCAN quasiparticle energies with their ground state, 2 runs (9 atoms, 267 bands, 100 eV screening cutoff): 11 s (24 k-points) and 31 s (4×4×4 k-mesh) on 4 vCPUs (AMD EPYC).", "r²SCAN+U single point with band energies, 2 runs (9 atoms, 8×8×8 k-mesh): 8 s (bands at 2 k-points) and 10 s (bands at 13 k-points) on 4 vCPUs (AMD EPYC).", "G₀W₀@r²SCAN quasiparticle energies without the basis correction, with their ground state (9 atoms, 4×4×4 k-mesh, 267 bands, 100 eV screening cutoff): 23 s on 4 vCPUs (Intel Xeon).", "G₀W₀@r²SCAN quasiparticle energies with the basis correction, with their ground state (9 atoms, 4×4×4 k-mesh, 196 bands, 101 eV screening cutoff): 27 s on 4 vCPUs (Intel Xeon).", "r²SCAN single point, 2 runs (9 atoms): 6 s (5×5×5 k-mesh) and 9 s (8×8×8 k-mesh) on 4 vCPUs (AMD EPYC).", "r²SCAN single point with band energies, 2 runs (9 atoms, 5×5×5 k-mesh): 7 s (bands at 9 k-points) and 10 s (bands at 107 k-points) on 4 vCPUs (AMD EPYC).", "r²SCAN+SOC single point with band energies (9 atoms, 5×5×5 k-mesh, with a search for the band edges over many further k-points): 7 s on 16 vCPUs (AMD EPYC).", "r²SCAN single point with band energies (9 atoms, 5×5×5 k-mesh, bands at 2 k-points): 5 s on 4 vCPUs (AMD EPYC).", "Together these used 12 vCPU-minutes."]}}